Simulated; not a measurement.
{"formula": "La21Mn8Sn7C12", "space_group": "Fm-3m", "property": "Mössbauer parameters", "of": {"nucleus": "119Sn"}, "method": {"name": "r²SCAN", "program": "dft", "known_error": "In our tests its isomer shifts missed 27 measured ones by 0.12 mm/s on average, and its splittings were typically a quarter off, and too large for tin(II)."}, "notes": ["The parameters are for atoms at rest. Velocities are for the γ ray of 23.87 keV. The splitting has the sign of eQVzz, for the excited level's tabulated quadrupole moment Q of −132 mb (Stone, IAEA, INDC(NDS)-0833, 2021). A site's number counts its element's sites in the structure's order.", "The hyperfine field rests on the calculated magnetic order, leaves out its orbital and dipolar parts, and isn't given as a value. At Sb in Pd₂MnSb it was 15% too large (Phys. Rev. C 13, OSTI 7362589).", "The isomer shift is against CaSnO₃ or SnO₂, from the density at the nucleus by a straight line that is fitted to the measured shifts of 27 sites. How well it ranks similar crystals hasn't been tested.", "Spin–orbit coupling is left out, which can move the gradients at and beside Sn. In our tests it moved some heavy elements' by next to nothing, and Bi's in Bi₂Se₃ by over half.", "The gradients are those of the magnetic state, whose order, uneven filling of the orbitals or slight distortion can give a site a gradient or an asymmetry that the structure's symmetry forbids.", "The remaining notes are on the crystal's structure and ground state.", "r²SCAN can give a metal moments that are too large, or that the real one lacks, and can choose the wrong order."], "caution": "The crystal's structure or ground state is in some doubt; see the notes after the results.", "structure": {"cell": {"a": 16.646}, "sites": [["La", "4a", 0, 0, 0], ["La", "32f", 0.1336, 0.1336, 0.1336], ["La", "48i", 0.5, 0.1678, 0.1678], ["Mn", "32f", 0.308, 0.308, 0.308], ["Sn", "4b", 0.5, 0.5, 0.5], ["Sn", "24e", 0.2092, 0, 0], ["C", "48g", 0.1109, 0.25, 0.25]], "relaxed_in": "r²SCAN", "starting_structure": "a measured one from the Crystallography Open Database"}, "values": {"sites": {"Sn1": {"isomer_shift_mm_per_s": 1.96, "quadrupole_splitting_mm_per_s": 0, "contact_hyperfine_field_T": null}, "Sn2": {"isomer_shift_mm_per_s": 1.84, "quadrupole_splitting_mm_per_s": -0.09, "Vzz_1e21_V_per_m2": 1.09, "asymmetry": 0, "Vzz_axis": "along ⟨100⟩ (towards a neighbouring La)", "contact_hyperfine_field_T": null}}, "mean_isomer_shift_mm_per_s": 1.86}, "ground_state": {"method": "r²SCAN", "program": "dft", "energy_above_hull_meV_per_atom": 0, "magnetic_order": "antiferromagnetic", "kind_of_order_is_decided_in_this_method": false}, "notes_on_the_results": {"notes": ["At Sn1 the calculation gives a contact hyperfine field of zero.", "At Sn2 the calculation gives a contact hyperfine field of zero.", "By Löwdin's projections, Sn1's valence shell holds 1.57 s and 3.27 p electrons; Sn2's valence shell holds 1.39 s and 3.32 p electrons, of which the p orbital along the axis of Vzz holds 1.10 electrons, and the two across it 1.11 each on average. These counts move charge from anions to cations, so they compare only between sites with like neighbours, and to about 0.03 electron. In our tests an imbalance of under 0.2 electron followed the gradient poorly. In a few test crystals an s electron was worth about +3.6 mm/s of shift, and a p electron −0.4.", "The remaining notes are on the crystal's structure and ground state.", "The magnetic order is undecided, since the lowest states are too close to rank with confidence.", "Against the structure on which the magnetic orders were first compared, the lowest one's relaxation shifts atoms by up to 0.06 Å."]}, "run_times": {"this_property": ["r²SCAN single point with electric field gradients, 2 runs (48 atoms, spin-polarised): 3.8 min (4×4×4 k-mesh) and 5.1 min (5×5×5 k-mesh) on 16 vCPUs (AMD EPYC).", "r²SCAN single point (48 atoms, 5×5×5 k-mesh, spin-polarised): 6.4 min on 16 vCPUs (AMD EPYC).", "Together these used 4.1 vCPU-hours."]}}